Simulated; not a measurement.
{"formula": "LaFeO3", "space_group": "Pnma", "property": "relaxed structure and ground state", "method": {"name": "revPBE+D3", "program": "dft", "in_general": "The crystal is relaxed with density functional theory in a plane-wave PAW code, using revPBE+D3, with spin. That is revPBE, a GGA functional, with the D3(BJ) correction for dispersion forces. DFT starts from a learned potential's guess (PET-MAD or PET-OMat) where that lies near the starting structure, and from the starting structure too where the guess goes far. A few collinear magnetic orders are tried wherever a moment survives, and the relaxation keeps the starting symmetry unless such an order lowers it. All this is at 0 K, for perfectly ordered crystals, without zero-point energy, spin–orbit coupling or a Hubbard U."}, "values": {"volume_Å3_per_atom": 12.2, "density_g_per_cm3": 6.61, "formation_energy_eV_per_atom": -2.396, "band_gap_eV": 0.76, "least_direct_gap_eV": 0.76, "magnetic_order": "antiferromagnetic", "net_spin_moment_μB_per_formula_unit": 0.0, "largest_atomic_spin_moment_μB": 3.57}, "structure": {"cell": {"a": 5.613, "b": 7.854, "c": 5.536}, "sites": [["La", "4c", 0.0403, 0.25, 0.4917], ["Fe", "4a", 0, 0, 0], ["O", "4c", 0.4814, 0.25, 0.5798], ["O", "8d", 0.2101, 0.5424, 0.7111]], "relaxed_in": "revPBE+D3", "starting_structure": "a measured one from the Crystallography Open Database", "before_relaxation": {"space_group": "Pnma", "cell": {"a": 5.565, "b": 7.852, "c": 5.555}, "sites": [["La", "4c", 0.0289, 0.25, 0.4933], ["Fe", "4a", 0, 0, 0], ["O", "4c", 0.486, 0.25, 0.5741], ["O", "8d", 0.2173, 0.5394, 0.7182]]}}, "measured": ["Measured at 275 K: a = 5.565 Å, b = 7.852 Å and c = 5.555 Å (Dixon et al., Journal of Solid State Chemistry, 2015; COD 1561805). The relaxed volume is 0.5% larger. In the measured cell, the relaxed fractional coordinates put every atom within 0.07 Å of its measured place."], "notes_on_the_results": {"notes": ["Relaxed LaFeO₃: space group Pnma, 20 atoms in the primitive cell, 12.20 Å³ per atom, 6.61 g/cm³", "Neighbours: La has 8 O at 2.40 to 2.77 Å [2 more O at 3.17 to 3.18 Å]. Fe has 6 O (2 at 2.01, 2 at 2.02 and 2 at 2.03 Å) [FeO₆ octahedron]. O1 has 2 Fe at 2.02 Å (154° apart) and 2 La at 2.40 and 2.52 Å. O2 has 2 Fe at 2.01 and 2.03 Å (154° apart) and 3 La (1 at 2.43, 1 at 2.65 and 1 at 2.77 Å). The shortest La–Fe distance is 3.24 Å, La–La 3.88 Å and Fe–Fe 3.93 Å.", "Formation energy: −2.396 eV per atom, from double hcp La (space group P6_3/mmc), ferromagnetic bcc Fe (space group Im-3m) and O₂ molecules.", "Magnetism: antiferromagnetic, with no net moment. Spins are opposed in all of the Fe–Fe pairs at 3.93 Å and in all at 3.94 Å. The spins form alternating (110) layers, 2.3 Å apart. The pairs that O bridges at over 140° are Fe–O–Fe at 3.93 Å (154°) and 3.94 Å (154°), all opposed. The moments within atomic spheres, whose radii are about 0.4 of each atom's shortest bond and so grow with it, are Fe ±3.57 μB.", "This is the lowest state found from 30 collinear starts. On one structure close to the final one, rougher runs with fewer k-points give the states these energies in meV per Fe, by the share of Fe–Fe pairs that are opposed: this order (all at 3.93 Å and all at 3.94 Å), −199; none at 3.93 Å and all at 3.94 Å, −94; half at 3.93 Å and half at 3.94 Å, −37; none at 3.93 Å and half at 3.94 Å, −35; parallel, 0. With each relaxed and with the full k-points, this state lies 140 meV per Fe below parallel spins. The list leaves out further states, from −28 up. In the list, the states at −94, −37, −35 and 0 are metals.", "Band gap (revPBE+D3): 0.76 eV, direct, at the zone-boundary point k = (0, 0.5, 0.5). Here k is in the reciprocal axes of the conventional cell."]}, "run_times": {"this_calculation": ["revPBE+D3 single point, 21 runs (20 atoms): from 11 s (90 k-points, light settings) to 43 s (90 k-points, spin-polarised, light settings) on 4 vCPUs, summing to 7.9 min.", "revPBE+D3 single point, 19 runs (spin-polarised): from 7 s (40 atoms, 32 k-points, light settings) to 33 s (40 atoms, 48 k-points, light settings) on 16 vCPUs, summing to 5.5 min.", "revPBE+D3 relaxation, 4 runs (20 atoms, spin-polarised): from 23 s (90 k-points, 7 steps) to 1.9 min (180 k-points, 6 steps) on 16 vCPUs, summing to 4.0 min.", "revPBE+D3 single point with band energies, 2 runs (20 atoms, 150 k-points, spin-polarised): 13 s (bands at 6 k-points) and 19 s (bands at 181 k-points) on 16 vCPUs.", "s-dftd3, D3 dispersion energies at several volumes (20 atoms): 1 s on 4 vCPUs (Intel Xeon).", "Together these used 3.2 vCPU-hours."]}}